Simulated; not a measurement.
{"series": "Mn in the voids of amorphous compounds that are half Ta", "what_changes": "the other half", "about": "These values are gathered from the members' own records, and the series may have further members that aren't given here. A pair of members is compared in the methods that have both. The methods disagree on it if two put it in opposite orders, each by more than any stated margin, and it's otherwise too close to tell if one is within that margin. Signs are counted likewise. A percentage is null where the mean size is within the margin. Agreement between methods doesn't show that they're right.", "quantities": [{"quantity": "the mean solution energy of an extra atom that was put into a void, against its element, in eV", "methods_and_checks": ["Plane-wave PAW DFT, on paths that a learned potential proposed, in cells of 100 to 120 atoms that learned potentials quenched. The other methods are single points on them, and PBEsol's and RPBE's are scaled to their own volumes. This missed its check. It rests on three loose measurements of Cu's activation energy, with a mark of 25% on average. The last probably includes the energy of solution, and our mean top over the element is 58% under it. We found no value that we could use for amorphous Ta–N, Ta–Si–N, Ti–Si–N, W–N or a carbide. In 32 scored cases in metallic glasses the same barrier was on average 53% off, and too low in all. So these single hops' barriers and rates shouldn't be taken for those of long-range diffusion. No solution energy was checked. Sites differ, so in nitrides and carbides a case's mean solution energy has a standard error of about 0.24 eV (34% of its typical size), and its mean barrier one of 0.23 eV (18%). In other hosts those are 0.16 eV (26%) and 0.18 eV (16%)."]}, {"quantity": "the mean barrier of the lowest single hop that was found from where it came to rest, in eV", "methods_and_checks": ["Plane-wave PAW DFT, on paths that a learned potential proposed, in cells of 100 to 120 atoms that learned potentials quenched. The other methods are single points on them, and PBEsol's and RPBE's are scaled to their own volumes. This missed its check. It rests on three loose measurements of Cu's activation energy, with a mark of 25% on average. The last probably includes the energy of solution, and our mean top over the element is 58% under it. We found no value that we could use for amorphous Ta–N, Ta–Si–N, Ti–Si–N, W–N or a carbide. In 32 scored cases in metallic glasses the same barrier was on average 53% off, and too low in all. So these single hops' barriers and rates shouldn't be taken for those of long-range diffusion. No solution energy was checked. Sites differ, so in nitrides and carbides a case's mean solution energy has a standard error of about 0.24 eV (34% of its typical size), and its mean barrier one of 0.23 eV (18%). In other hosts those are 0.16 eV (26%) and 0.18 eV (16%)."], "members": [{"member": "amorphous TaC"}, {"member": "amorphous Ta₅₀C₂₅N₂₅"}, {"member": "amorphous TaN"}, {"member": "amorphous Ta₅₀N₃₂O₁₈"}]}, {"quantity": "the mean energy at that hop's top, against the guest's element, in eV", "methods_and_checks": ["Plane-wave PAW DFT, on paths that a learned potential proposed, in cells of 100 to 120 atoms that learned potentials quenched. The other methods are single points on them, and PBEsol's and RPBE's are scaled to their own volumes. This missed its check. It rests on three loose measurements of Cu's activation energy, with a mark of 25% on average. The last probably includes the energy of solution, and our mean top over the element is 58% under it. We found no value that we could use for amorphous Ta–N, Ta–Si–N, Ti–Si–N, W–N or a carbide. In 32 scored cases in metallic glasses the same barrier was on average 53% off, and too low in all. So these single hops' barriers and rates shouldn't be taken for those of long-range diffusion. No solution energy was checked. Sites differ, so in nitrides and carbides a case's mean solution energy has a standard error of about 0.24 eV (34% of its typical size), and its mean barrier one of 0.23 eV (18%). In other hosts those are 0.16 eV (26%) and 0.18 eV (16%)."], "members": [{"member": "amorphous TaC"}, {"member": "amorphous Ta₅₀C₂₅N₂₅"}, {"member": "amorphous TaN"}, {"member": "amorphous Ta₅₀N₃₂O₁₈"}]}]}